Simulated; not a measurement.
{"formula": "ErPdSb", "space_group": "F-43m", "property": "the elastic constants, and the bulk, shear and Young's moduli, in a hybrid", "method": {"name": "small strains in a hybrid, starting from the crystal as relaxed in r²SCANh", "program": "dft", "run_in": "r²SCANh", "as_run": ["The DFT code strained the relaxed crystal in r²SCANh. Its stresses are corrected for a coarse k-mesh by runs of r²SCAN."], "in_general": "The crystal is strained slightly along each independent direction, in the hybrid that relaxed it and its own magnetic order. Each cell's atoms are relaxed on a coarse k-mesh, and r²SCAN's change of stress on a fine one corrects for that, except in a magnetic or correlated insulator, or where a strain nearly closes r²SCAN's gap. The moduli are Hill's means at 0 K. The DFT code relaxes the crystal and each strained cell's atoms, and gives the stresses. Our own scripts combine them and fit the constants.", "caveats": ["Those differ slightly, which adds to the error of any difference between the runs, and can by itself fail a check.", "Our PAW files hold the 4f electrons of Er in the core, as those of a trivalent ion, so its 4f moments and levels are left out unless a method treats that shell by name."]}, "notes": ["The DFT code strained the relaxed crystal in r²SCANh. Its stresses are corrected for a coarse k-mesh by runs of r²SCAN."], "values": {"bulk_modulus_in_GPa": 102, "shear_modulus_in_GPa": 52, "Young's_modulus_in_GPa": 133}, "structure": {"cell": {"a": 6.505}, "sites": [["Er", "4a", 0, 0, 0], ["Pd", "4c", 0.25, 0.25, 0.25], ["Sb", "4b", 0.5, 0.5, 0.5]], "relaxed_in": "r²SCANh", "starting_structure": "a calculated one from the Materials Project"}, "notes_on_the_results": {"notes": ["Elastic constants in GPa (atoms relaxed under strains of about 1%): C₁₁ = 163, C₁₂ = 72.1, C₄₄ = 56.7.", "A polycrystal, by Hill's mean: bulk modulus 102 GPa, shear modulus 51.9 GPa, Young's modulus 133 GPa, Poisson's ratio 0.28.", "Held at the hybrid's lattice and not its own, and with its atoms relaxed, r²SCAN gives a bulk modulus of 103 GPa and a shear modulus of 50.7 GPa."]}, "run_times": {"this_calculation": ["r²SCAN relaxation in a fixed cell for the elastic constants (3 atoms, 16×16×16 k-mesh, 1 step): 32 s on 4 vCPUs (Intel Xeon).", "r²SCAN relaxation in a fixed cell for the elastic constants, 2 runs (3 atoms, 16×16×16 k-mesh): 29 s (4 steps) and 64 s (3 steps) on 16 vCPUs.", "r²SCANh relaxation in a fixed cell for the elastic constants, 2 runs (3 atoms, 5×5×5 k-mesh, 3 steps): 38 to 47 s each on 16 vCPUs (AMD EPYC).", "r²SCAN single point for the elastic constants, 2 runs (3 atoms, 5×5×5 k-mesh): 6 to 7 s each on 4 vCPUs (Intel Xeon).", "r²SCAN single point for the elastic constants, 2 runs (3 atoms, 16×16×16 k-mesh): 85 to 90 s each on 4 vCPUs (Intel Xeon).", "Together these used 62 vCPU-minutes."]}}